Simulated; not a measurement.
{"formula": "Y2PdTe3", "space_group": "Pnma", "property": "orbital make-up of the electronic states", "method": {"name": "r²SCAN+rVV10, with Löwdin's projections of the states", "program": "our DFT code", "known_error": "In our tests on 61 crystals, our DFT code and VASP agreed within 0.05 eV on a centre and 1 point on a share nine times in ten, but another choice of orbitals often changes a share by 10 to 60% of itself, and typically moves a centre by 0.1 eV, or by 0.3 for an early metal's d and 0.7 for a metal's p."}, "notes": ["Our DFT code projects the states on free atoms' orbitals, made orthogonal by Löwdin's method, and our own script averages over energy, so counts and shares are approximate.", "A shell's centre is the mean energy of the middle 80% of its filled states, over all its element's atoms, and its marks are the means around their 10% and 90% points. Its count includes its share of the bonds, so a formally empty shell has one too.", "Energies are from the valence-band top, and states are counted down to −12 eV, or −17 for Y 4d, Te 5s and Te 5p. A shell may have gaps between its marks, so its centre is a mean and needn't be a level. Weight in a distant band can pull a mark far out, and the centre too.", "The shares of the highest filled and the lowest empty state are means over any states that are degenerate with them. Those within 0.3 eV can differ, since a flatter band nearby can outweigh that state.", "The rest of the states lies in shells that aren't named, such as most elements' outer s, or in no orbital, as between the atoms. Most metals' empty p shells aren't projected on, so their neighbours' counts and shares take in part of that weight.", "The d shell of Y is wide enough to take in part of the neighbours' states, so its weight in the filled states can be too high.", "These states are calculated without spin–orbit coupling, which would split Te 5p.", "The remaining notes are on the crystal's structure and ground state.", "Without spin–orbit coupling, a narrow gap in r²SCAN+rVV10 of a compound of Sb, Te, Hg or Tl can be too wide as well as too narrow."], "caution": "The crystal's structure or ground state is in some doubt; see the notes after the results.", "structure": {"cell": {"a": 12.385, "b": 4.303, "c": 11.941}, "sites": [["Y", "4c", 0.034, 0.25, 0.1882], ["Y", "4c", 0.2039, 0.25, 0.4843], ["Pd", "4c", 0.2934, 0.25, 0.7415], ["Te", "4c", 0.1142, 0.25, 0.9379], ["Te", "4c", 0.3074, 0.25, 0.1755], ["Te", "4c", 0.4574, 0.25, 0.8805]], "relaxed_in": "r²SCAN+rVV10", "starting_structure": "a calculated one from the Alexandria database"}, "values": {"filled_shells": {"Y 4d": {"electrons_per_atom": 1.9, "centre_eV": null, "lower_mark_eV": null, "upper_mark_eV": -1.1}, "Pd 4d": {"electrons_per_atom": 9.4, "centre_eV": -3.07, "lower_mark_eV": -4.8, "upper_mark_eV": -1.4}, "Te 5s": {"electrons_per_atom": 1.7, "centre_eV": -11.74, "lower_mark_eV": -12.4, "upper_mark_eV": -9.2}, "Te 5p": {"electrons_per_atom": 4.5, "centre_eV": -3.34, "lower_mark_eV": -5.3, "upper_mark_eV": -1.2}}, "shares_within_0.3_eV_of_the_valence_band_top_percent": {"Te 5p": 49, "Pd 4d": 26, "Y 4d": 22, "the rest": 3}, "shares_within_0.3_eV_of_the_conduction_band_bottom_percent": {"Y 4d": 69, "Te 5p": 12, "Pd 4d": 9, "Te 5s": 1, "the rest": 9}, "shares_of_the_highest_filled_state_percent": {"Te 5p": 51, "Y 4d": 25, "Pd 4d": 22, "the rest": 2}, "shares_of_the_lowest_empty_state_percent": {"Y 4d": 70, "Pd 4d": 11, "Te 5p": 9, "Te 5s": 2, "the rest": 8}}, "ground_state": {"method": "r²SCAN+rVV10", "program": "our DFT code", "energy_above_hull_meV_per_atom": 43, "magnetic_order": "none"}, "notes_on_the_results": {"notes": ["Part of Y 4d lies far down, among the s bands, which pull its lower mark down to −9.1 eV, and can pull its centre too, which comes out at −3.22 eV, so neither is given as a value.", "The remaining notes are on the crystal's structure and ground state.", "The ground state's band edges weren't searched for again with spin–orbit coupling, so its gap with that may be too wide."]}, "run_times": {"this_property": ["Our DFT code, r²SCAN+rVV10 single point with density of states (24 atoms, 63 k-points, 325-point k-mesh for the density of states): 88 s on 16 vCPUs (AMD EPYC)."]}}